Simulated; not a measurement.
{"material": "amorphous SiO₂/largely crystalline HfO₂ with an oxide layer of 50% Y and 50% Zr", "family": "dipole layers between amorphous silica and largely crystalline hafnia", "design": {"dopant": "Y", "codopant": "Zr", "share": 50}, "added_cations_1e14_per_cm2": {"Y": 3.63, "Zr": 3.63}, "method": "Learned potentials made this structure. NEP89 quenched the two films, and PET-MAD relaxed them, and then, with every mass set to 25 u, melted the middle of the stack at 5000 K, held it at 3200 K for 4.5 ps, cooled it to 1400 K in 9 ps and then to 100 K, and relaxed it. r²SCAN at 500 eV (PAW, Γ point, dipole correction) then relaxed it for up to 12 steps, towards 0.12 eV/Å. Atoms tagged 0 stayed where the potentials put them, and those tagged 2 moved as one body. The undoped stacks' and crystalline oxides' values were calculated beforehand in the DFT code, with the same PAW files. A threshold shift is the vacuum step of a blank, which is the same stack with a layer of HfO₂, less this stack's.", "check_against_measurements": "This method missed its check: for six elements, differences between mean shifts were 0.32 V off, where 0.25 was allowed and predicting no change gives 0.44. That supports a large change's direction, and not its size. The other quantities are unchecked. Measured with Y alone, in other stacks: −0.14 V for 0.1 nm of its oxide, and −0.22 V for 0.7 nm (Zheng et al., IEEE Transactions on Electron Devices, 2022). No measured shift was compared for Zr.", "limits": "There is no silicon channel, gate metal or fixed charge, and the layer was put at the interface by hand. The potentials have no explicit long-range electrostatics. PET-MAD's energies favour large dipoles more than r²SCAN's do, so it probably exaggerates differences between layers. The slab's free faces can set its gap. The melt's height is fixed by an assumed volume for each oxide, which the added thickness mostly repeats.", "note": "This is one small glass. Its step scatters from glass to glass by 0.6 to 1.2 V, depending on the layer, so only the mean of many is a prediction. A state's shares are as the DFT code divides it among the atoms, and another division would give other shares.", "zero_of_the_shifts": "The blank only adds HfO₂ to HfO₂, which should shift nothing, yet its vacuum step lies 0.26 ± 0.05 V from that of the stack with no layer, for an unknown cause. So the zero of these shifts is unsure by about that much, and those from the blank were mostly more negative than the measured ones.", "threshold_shift_of_all_cells_V": {"mean": -0.286, "standard_error": 0.068, "cells": 128, "mean_from_the_stack_with_no_layer": -0.021}, "r2SCAN": {"vacuum_step_hafnia_less_silica_eV": -1.084, "slab_gap_eV": 4.231, "highest_filled_state_shares": {"Si": 0.0, "O": 0.96, "Hf": 0.04, "Y": 0.0, "Zr": 0.0}, "lowest_empty_state_shares": {"Si": 0.0, "O": 0.36, "Hf": 0.23, "Y": 0.01, "Zr": 0.4}, "threshold_shift_V": -0.395, "largest_force_left_eV_per_angstrom": 0.291, "dopants": {"Y": {"effective_coordination_number": 4.88, "oxygen_bond_angstrom": 2.232, "share_of_its_oxygens_on_Si": 0.61, "share_of_its_oxygens_on_Hf": 0.33}, "Zr": {"effective_coordination_number": 5.64, "oxygen_bond_angstrom": 2.116, "share_of_its_oxygens_on_Si": 0.29, "share_of_its_oxygens_on_Hf": 0.71}}, "Si_O_Si_bridges": 41, "oxygens_on_one_Si": 14, "O_O_bonds": 0}, "structure_from_the_learned_potentials": {"cell_angstrom": [10.5, 10.5, 29.0], "elements": "Si O Si O O O O O O Si O O Si O O O Si O O O Si O O O Si O O O O O Si O Si Si Si Si Si Si O O O O O Si Si O O O Si O O Si O Si Si O O Si O Si O O O O Si O O O O O Si O O Hf O O O O O O O O Hf Hf O Hf O O Hf O O O O O O O O O Hf Hf Hf Hf Hf Hf Hf O Hf O O O O O Hf Hf Hf Hf O O O Hf O O O Hf O O O Hf O O O O O Hf Hf O O O O Hf O Hf O O O O O O O O Y Y O Zr O Y O Y Zr Zr Zr O O O O O", "tags": "0010100110000100011111110000010100001110001101101101011001100100011011102112212211121121212121122212121112211112112122112222112222121221121212211111111111111111111111", "positions_angstrom": [[4.132, 8.754, 5.806], [2.688, 8.373, 5.105], [9.778, 10.156, 16.991], [7.721, 10.191, 6.168], [7.998, 8.667, 12.11], [3.812, 10.216, 6.414], [1.936, 1.716, 5.925], [4.248, 2.582, 10.15], [1.666, 7.042, 12.672], [5.612, 3.394, 6.518], [0.353, 2.418, 8.015], [10.269, 0.332, 6.521], [8.254, 7.881, 8.342], [9.4, 2.683, 10.229], [8.756, 3.938, 7.777], [3.432, 5.638, 8.225], [9.342, 2.672, 8.608], [2.437, 1.013, 10.951], [3.482, 9.153, 11.79], [6.871, 2.522, 10.165], [4.355, 8.933, 10.436], [5.619, 4.705, 10.615], [8.127, 3.085, 12.528], [1.544, 6.321, 9.982], [0.407, 1.832, 6.476], [3.043, 1.366, 8.194], [9.001, 9.326, 8.325], [4.945, 4.82, 6.095], [0.233, 7.231, 5.426], [9.938, 6.596, 11.599], [9.237, 6.753, 5.865], [3.561, 7.942, 9.486], [8.638, 3.799, 6.15], [2.546, 6.866, 8.85], [3.883, 5.871, 6.67], [1.753, 7.31, 5.952], [0.94, 6.096, 11.493], [9.338, 1.122, 14.641], [4.509, 10.406, 9.766], [9.83, 2.774, 5.649], [2.514, 5.866, 5.774], [5.71, 3.415, 8.123], [0.918, 10.048, 12.415], [2.448, 10.334, 12.173], [7.04, 8.724, 5.948], [5.847, 4.29, 13.469], [6.224, 3.546, 16.495], [8.46, 1.379, 8.13], [5.601, 3.365, 9.73], [3.093, 0.558, 13.491], [4.424, 7.41, 6.695], [7.155, 7.596, 11.179], [5.634, 8.903, 5.144], [5.652, 5.22, 12.171], [8.091, 2.29, 11.176], [9.16, 6.843, 7.488], [8.917, 5.226, 5.437], [3.542, 1.208, 9.72], [7.929, 7.317, 9.8], [3.354, 1.25, 6.626], [6.888, 8.104, 7.47], [6.86, 6.335, 12.126], [7.098, 3.296, 5.853], [4.581, 2.198, 6.114], [8.854, 0.055, 7.28], [6.619, 10.344, 18.07], [5.798, 8.381, 10.816], [1.863, 7.658, 7.572], [3.869, 8.012, 14.498], [4.205, 5.921, 12.358], [7.578, 10.184, 12.627], [8.114, 7.74, 5.202], [9.254, 1.531, 23.841], [9.448, 3.299, 19.804], [8.155, 5.013, 20.18], [6.445, 1.529, 23.891], [9.255, 5.033, 23.839], [8.14, 3.286, 18.237], [1.515, 3.28, 22.08], [4.01, 8.53, 23.842], [5.594, 8.994, 16.238], [0.49, 7.05, 18.144], [4.274, 7.303, 16.391], [0.049, 10.278, 23.468], [5.195, 8.279, 18.866], [7.107, 5.023, 17.888], [4.005, 1.536, 23.837], [5.282, 1.93, 18.583], [7.882, 1.53, 22.368], [3.009, 3.335, 17.93], [4.046, 6.779, 21.882], [2.916, 10.475, 18.82], [9.261, 8.532, 23.842], [10.184, 7.471, 14.835], [2.799, 3.604, 14.119], [4.002, 5.033, 23.843], [6.444, 5.029, 23.892], [4.04, 3.287, 21.882], [9.827, 6.522, 16.42], [5.299, 6.78, 23.468], [4.577, 10.274, 17.749], [2.634, 5.031, 22.366], [1.604, 1.556, 18.775], [7.033, 8.334, 17.938], [4.233, 6.692, 19.781], [6.765, 3.28, 22.079], [0.052, 6.78, 23.464], [3.109, 8.907, 16.951], [2.783, 2.017, 20.258], [0.829, 5.205, 16.418], [8.927, 8.787, 16.954], [9.291, 3.279, 21.885], [9.601, 6.887, 19.812], [1.855, 8.582, 18.609], [7.882, 5.03, 22.368], [4.236, 3.302, 19.686], [9.294, 10.279, 21.884], [1.195, 5.031, 23.889], [6.103, 6.622, 17.056], [9.349, 10.363, 19.849], [1.195, 1.529, 23.895], [6.451, 8.532, 23.894], [6.768, 10.279, 22.076], [5.294, 3.28, 23.466], [10.228, 2.263, 13.981], [8.149, 1.538, 20.272], [6.77, 6.782, 22.081], [5.302, 10.278, 23.466], [1.518, 10.281, 22.08], [4.045, 10.277, 21.885], [0.129, 8.68, 20.011], [9.295, 6.782, 21.882], [3.775, 5.532, 15.543], [2.637, 8.531, 22.368], [2.631, 1.531, 22.369], [8.924, 0.715, 17.879], [2.976, 5.0, 20.155], [1.521, 6.782, 22.074], [0.441, 3.157, 18.307], [0.045, 3.279, 23.468], [2.824, 8.132, 20.241], [7.887, 8.53, 22.369], [1.202, 8.529, 23.891], [8.039, 8.585, 19.923], [4.475, 0.919, 16.04], [8.376, 6.649, 18.173], [5.454, 4.985, 19.202], [1.405, 4.637, 12.1], [8.36, 5.203, 16.053], [10.311, 0.26, 15.619], [4.079, 3.327, 15.894], [7.665, 3.799, 14.508], [0.183, 1.394, 20.113], [1.53, 4.981, 18.254], [0.584, 10.169, 17.979], [1.482, 2.581, 12.817], [8.778, 10.387, 13.71], [10.216, 8.308, 12.941], [2.846, 5.68, 13.688], [7.089, 1.768, 17.489], [4.557, 9.88, 14.52], [0.165, 5.118, 19.806], [8.039, 1.739, 15.459], [7.926, 0.674, 11.421], [6.128, 10.21, 13.317], [3.095, 6.595, 18.072]]}, "structure_after_r2SCAN": {"cell_angstrom": [10.5, 10.5, 29.0], "elements": "Si O Si O O O O O O Si O O Si O O O Si O O O Si O O O Si O O O O O Si O Si Si Si Si Si Si O O O O O Si Si O O O Si O O Si O Si Si O O Si O Si O O O O Si O O O O O Si O O Hf O O O O O O O O Hf Hf O Hf O O Hf O O O O O O O O O Hf Hf Hf Hf Hf Hf Hf O Hf O O O O O Hf Hf Hf Hf O O O Hf O O O Hf O O O Hf O O O O O Hf Hf O O O O Hf O Hf O O O O O O O O Y Y O Zr O Y O Y Zr Zr Zr O O O O O", "tags": "0010100110000100011111110000010100001110001101101101011001100100011011102112212211121121212121122212121112211112112122112222112222121221121212211111111111111111111111", "positions_angstrom": [[4.132, 8.754, 5.806], [2.688, 8.373, 5.105], [10.564, 10.62, 16.553], [7.721, 10.191, 6.168], [7.997, 8.681, 12.147], [3.812, 10.216, 6.414], [1.936, 1.716, 5.925], [4.262, 2.614, 10.143], [1.764, 7.076, 12.6], [5.612, 3.394, 6.518], [0.353, 2.418, 8.015], [10.269, 0.332, 6.521], [8.254, 7.881, 8.342], [9.379, 2.749, 10.21], [8.756, 3.938, 7.777], [3.432, 5.638, 8.225], [9.342, 2.672, 8.608], [2.488, 1.05, 10.884], [3.5, 9.201, 11.724], [6.839, 2.354, 10.085], [4.379, 8.947, 10.394], [5.775, 4.63, 10.679], [7.969, 2.777, 12.484], [1.532, 6.325, 9.961], [0.407, 1.832, 6.476], [3.043, 1.366, 8.194], [9.001, 9.326, 8.325], [4.945, 4.82, 6.095], [0.233, 7.231, 5.426], [9.996, 6.471, 11.662], [9.237, 6.753, 5.865], [3.565, 7.953, 9.463], [8.638, 3.799, 6.15], [2.546, 6.866, 8.85], [3.883, 5.871, 6.67], [1.753, 7.31, 5.952], [1.03, 6.07, 11.504], [9.564, 1.373, 14.286], [4.568, 10.418, 9.715], [9.83, 2.774, 5.649], [2.514, 5.866, 5.774], [5.71, 3.415, 8.123], [0.979, 10.15, 12.314], [2.513, 10.399, 12.108], [7.04, 8.724, 5.948], [6.09, 4.302, 13.531], [6.963, 3.951, 16.304], [8.46, 1.379, 8.13], [5.647, 3.338, 9.732], [3.188, 0.69, 13.379], [4.424, 7.41, 6.695], [7.167, 7.615, 11.194], [5.634, 8.903, 5.144], [5.731, 5.206, 12.22], [8.095, 2.155, 11.055], [9.16, 6.843, 7.488], [8.917, 5.226, 5.437], [3.603, 1.224, 9.689], [7.974, 7.347, 9.825], [3.354, 1.25, 6.626], [6.888, 8.104, 7.47], [6.924, 6.345, 12.146], [7.098, 3.296, 5.853], [4.581, 2.198, 6.114], [8.854, 0.055, 7.28], [7.426, 10.747, 17.767], [5.807, 8.356, 10.784], [1.863, 7.658, 7.572], [4.464, 8.306, 14.216], [4.271, 5.82, 12.434], [7.693, 10.278, 12.485], [8.114, 7.74, 5.202], [10.008, 2.0, 23.408], [10.296, 3.772, 19.375], [8.943, 5.505, 19.782], [7.199, 1.997, 23.458], [10.009, 5.502, 23.406], [9.013, 3.814, 17.841], [2.269, 3.749, 21.646], [4.764, 8.998, 23.409], [6.317, 9.412, 15.929], [1.228, 7.405, 17.723], [4.988, 7.622, 16.007], [0.803, 10.747, 23.035], [5.971, 8.666, 18.502], [7.811, 5.44, 17.527], [4.759, 2.005, 23.404], [6.01, 2.28, 18.308], [8.637, 1.999, 21.935], [3.79, 3.783, 17.537], [4.8, 7.248, 21.449], [3.664, 10.853, 18.503], [10.015, 9.0, 23.408], [10.647, 8.076, 14.634], [3.052, 3.744, 14.139], [4.756, 5.502, 23.41], [7.198, 5.498, 23.459], [4.794, 3.756, 21.449], [10.484, 6.904, 16.066], [6.053, 7.249, 23.035], [5.353, 10.71, 17.478], [3.388, 5.5, 21.933], [2.37, 1.968, 18.302], [7.738, 8.759, 17.437], [4.954, 7.149, 19.388], [7.519, 3.749, 21.645], [0.806, 7.249, 23.03], [3.903, 9.376, 16.496], [3.498, 2.462, 19.825], [1.63, 5.752, 15.801], [9.685, 9.278, 16.748], [10.045, 3.748, 21.451], [10.323, 7.338, 19.381], [2.589, 9.029, 18.149], [8.636, 5.499, 21.934], [4.95, 3.741, 19.273], [10.048, 10.747, 21.451], [1.95, 5.5, 23.456], [6.851, 7.006, 16.576], [9.974, 10.787, 19.424], [1.949, 1.998, 23.462], [7.206, 9.0, 23.46], [7.523, 10.748, 21.643], [6.049, 3.749, 23.033], [10.3, 2.614, 13.576], [8.822, 2.016, 19.776], [7.524, 7.25, 21.648], [6.056, 10.747, 23.033], [2.272, 10.749, 21.646], [4.799, 10.746, 21.452], [0.863, 9.214, 19.418], [10.049, 7.25, 21.448], [4.332, 5.819, 15.329], [3.392, 9.0, 21.935], [3.385, 2.0, 21.936], [9.789, 1.201, 17.491], [3.676, 5.455, 19.71], [2.275, 7.251, 21.641], [1.256, 3.635, 17.836], [0.799, 3.748, 23.035], [3.533, 8.574, 19.812], [8.641, 8.999, 21.936], [1.956, 8.998, 23.458], [8.798, 8.992, 19.613], [4.982, 1.333, 15.816], [9.085, 7.082, 17.759], [6.178, 5.44, 18.83], [1.542, 4.644, 12.088], [9.076, 5.563, 15.624], [10.787, 0.652, 15.073], [4.882, 3.646, 15.425], [8.214, 4.057, 14.225], [0.898, 1.814, 19.594], [2.32, 5.425, 17.817], [1.527, 10.658, 17.258], [1.797, 2.665, 12.791], [8.886, 10.571, 13.553], [10.298, 8.407, 12.668], [2.868, 5.774, 13.842], [7.898, 2.206, 17.36], [4.787, 10.234, 14.412], [0.947, 5.559, 19.366], [8.443, 2.022, 15.291], [8.144, 0.523, 11.134], [6.229, 10.53, 13.052], [3.8, 7.09, 17.674]]}, "run_times": ["melt and quench of 2 cells with the learned potential PET-MAD, 64 runs (166 atoms): 2,063 to 6,118 s each on 4 vCPUs (AMD EPYC, Intel Xeon).", "r²SCAN relaxation, 128 runs (166 atoms): 125 to 1,102 s each on 16 vCPUs (AMD EPYC, Intel Xeon).", "HSE06 single point, 4 runs (166 atoms): 423 to 1,475 s each on 16 vCPUs (AMD EPYC, Intel Xeon)."]}